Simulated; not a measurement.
{"material": "Pm-3m HoMg(100) on Fm-3m Ca(100)", "family": "joints between two conductors", "design": {"substrate": "Ca", "film": "HoMg", "fit": 1}, "method": "One abrupt interface between two stoichiometric slabs in vacuum, at 0 K, with the film strained to the substrate. Indices are on the axes of each space group's standard setting. Each crystal was relaxed beforehand in r²SCAN+rVV10 in VASP. The learned potential PET-MAD ranked its faces and endings, and with D3 chose the arrangement, and but for magnetic metals and some other magnets set the film's thinning and inner displacements and each slab's far face, which DFT holds as they are. r²SCAN+rVV10 in our DFT code (PAW, 480 eV, dipole correction) relaxed up to 6 Å on each side of the interface, and the same atoms of each slab alone, for up to three pairs of endings. The values are those of the pair with the highest work of separation less the cost of its two cuts, which is the potential's less what the bare slabs gain in DFT.", "check_against_measurements": {"summary": "The works were compared with published values for 30 pairs. The 6 pairs of solid elements, whose values rest on estimated surface energies, were 0.27 J/m² off (root mean square), but the 24 of a metal on a carbide, nitride or boride, mostly measured as liquid drops and then raised by 28% (the median by which the solid metals' calculated surface energies exceed their liquids' measured surface tensions), were 1.3 J/m² too high on average, and their differences hardly beat predicting none (1.15 against 1.26 J/m²). The work functions of 41 faces, nearly all of elements, were 0.31 eV off, and 0.11 eV too low on average. Works between other compounds, and the distance, are unchecked. About a fifth of the library was added after this comparison: most of its magnets, ordered alloys and semimetals, every crystal of over 24 atoms, and those with Pr, Nd or a noble gas.", "properties": {"work of separation": {"bar": "missed, with an error in a change of 1.18 J/m², against a bar of 0.45 and 1.44 for predicting no change", "least_change_taken_as_resolved": "1.45 J/m²"}, "contact potential": {"bar": "missed, with an error in a change of 0.41 eV, against a bar of 0.30 and 0.82 for predicting no change", "least_change_taken_as_resolved": "0.45 eV"}}}, "known_limit": "Where our DFT code holds a lanthanide's 4f shell in the core, it uses pslibrary's PAW files with an added f projector. That projector was set by agreement with VASP, so a repeat in VASP isn't wholly independent.", "warnings": ["The 4f electrons of Ho are held in the core, as for a trivalent atom, by pslibrary's PAW files with an added f projector that was set by agreement with VASP.", "Nothing tests how far the two crystals would react in time, or whether this interface could be grown. Other faces, endings or oxygen contents can give very different values."], "substrate": {"formula": "Ca", "space_group": "Fm-3m", "lattice_lengths_A": [5.555, 5.555, 5.555], "face": "(100)", "cells_in_the_ending": 1, "outer_planes_before_relaxing": "Ca, Ca at 2.8 Å", "bare_work_function_eV": 2.85}, "film": {"formula": "HoMg", "space_group": "Pm-3m", "lattice_lengths_A": [3.764, 3.764, 3.764], "face": "(100)", "cells_in_the_ending": 1, "outer_planes_before_relaxing": "Ho, Mg at 1.9 Å", "on_the_relaxed_bare_face": "each element's outermost atom lies at a depth of 0.0 Å for Ho and 1.8 Å for Mg", "note": "The lattice lengths are the unstrained crystal's, and the bare levels the strained film's.", "bare_work_function_eV": 3.03}, "fit": "10 cells of HoMg(100) on 9 of Ca(100), with [03-1] along [011], in 138.9 Å² and 125 atoms; the film is strained by −1.0% and −1.0% in the plane and +1.3% along its normal", "values": {"work_of_separation_J_per_m2": 1.37, "shortest_distance_across_A": 3.54, "contact_potential_eV": 0.19}, "standard_errors": {}, "definitions": {"work_of_separation_J_per_m2": "The energy to part the interface into two relaxed slabs, with the film still strained.", "shortest_distance_across_A": "The shortest distance between an atom of the substrate and one of the film.", "contact_potential_eV": "The film's work function less the substrate's, on the bare faces that join."}, "search": ["the learned potential PET-MAD, with D3's dispersion, relaxed 32 placings of 2 pairs of endings, and has a work of separation of 1.40 J/m² for this one", "HoMg ends, before relaxing and in one cell of its face, in Ho, Mg at 1.9 Å", "the potential has no spin, and was given Y in place of Ho"], "other_endings": ["in the same DFT with HoMg ending in Mg, Ho at 1.9 Å, which ranks 0.20 J/m² behind: contact potential +0.70 eV and work of separation 1.18 J/m², with a bare work function of 3.55 eV for HoMg and Mg–Ca nearest across (its joined cell's furthest atom, of Ca, moved 1.32 Å; less sure, for a rearranged joined cell)"], "bonding": "shortest distance across 3.54 Å (Ho–Ca, the film's atom first); contacts within 1.17 times their covalent radii and 0.7 Å of both atoms' shortest: Ho–Ca 23.0 per nm² at 3.54–4.03 Å", "structure": {"cell_A": [[11.784, 0.0, 0.0], [0.0, 11.784, 0.0], [0.0, 0.0, 40.96]], "symbols": "Ca Ca Ca Ca Ca Ca Ca Ca Ca Ca Ca Ca Ca Ca Ca Ca Ca Ca Ca Ca Ca Ca Ca Ca Ca Ca Ca Ca Ca Ca Ca Ca Ca Ca Ca Ca Ca Ca Ca Ca Ca Ca Ca Ca Ca Mg Ho Mg Ho Mg Ho Mg Ho Mg Ho Mg Ho Mg Ho Mg Ho Mg Ho Mg Ho Mg Ho Mg Ho Mg Ho Mg Ho Mg Ho Mg Ho Mg Ho Mg Ho Mg Ho Mg Ho Mg Ho Mg Ho Mg Ho Mg Ho Mg Ho Mg Ho Mg Ho Mg Ho Mg Ho Mg Ho Mg Ho Mg Ho Mg Ho Mg Ho Mg Ho Mg Ho Mg Ho Mg Ho Mg Ho Mg Ho", "substrate_atoms": 45, "positions_from_the_learned_potential_A": [[11.78, 11.78, 6.69], [1.96, 1.96, 9.38], [0.0, 0.0, 12.14], [1.94, 2.17, 14.8], [10.97, 11.71, 17.9], [11.78, 3.92, 6.69], [1.96, 5.89, 9.38], [-0.0, 3.93, 12.14], [2.21, 6.14, 15.04], [0.8, 4.01, 17.89], [11.78, 7.85, 6.69], [1.96, 9.82, 9.38], [-0.0, 7.86, 12.14], [1.72, 10.07, 15.04], [0.0, 7.86, 17.84], [3.93, 11.78, 6.69], [5.89, 1.96, 9.38], [3.93, -0.0, 12.14], [5.9, 1.96, 15.16], [3.08, 0.71, 17.95], [3.93, 3.92, 6.69], [5.89, 5.89, 9.38], [3.93, 3.93, 12.14], [6.1, 5.92, 14.8], [4.63, 4.76, 17.94], [3.93, 7.85, 6.69], [5.89, 9.82, 9.38], [3.93, 7.86, 12.14], [5.69, 9.78, 14.8], [3.85, 8.66, 17.9], [7.85, 11.78, 6.69], [9.82, 1.96, 9.38], [7.86, -0.0, 12.14], [9.86, 1.76, 14.8], [7.14, 10.95, 17.95], [7.85, 3.92, 6.69], [9.82, 5.89, 9.38], [7.86, 3.93, 12.14], [10.06, 5.66, 15.04], [8.69, 3.23, 17.94], [7.85, 7.85, 6.69], [9.82, 9.82, 9.38], [7.86, 7.86, 12.14], [9.57, 9.58, 15.04], [7.93, 7.07, 17.9], [2.35, 0.79, 34.27], [3.53, 3.15, 32.27], [2.35, 0.79, 30.32], [3.53, 3.15, 28.4], [2.35, 0.79, 26.49], [3.49, 3.14, 24.54], [2.34, 0.69, 22.63], [3.45, 3.05, 20.83], [3.53, 9.04, 34.27], [4.71, 11.4, 32.27], [3.53, 9.04, 30.32], [4.71, 11.4, 28.4], [3.53, 9.04, 26.49], [4.71, 11.35, 24.54], [3.48, 8.94, 22.58], [4.8, 11.31, 20.83], [4.71, 5.5, 34.27], [5.89, 7.86, 32.27], [4.71, 5.51, 30.32], [5.89, 7.86, 28.4], [4.71, 5.51, 26.49], [5.89, 7.86, 24.53], [4.61, 5.53, 22.63], [5.9, 7.87, 20.75], [10.6, 11.4, 34.27], [11.78, 1.97, 32.27], [10.6, 11.4, 30.32], [11.78, 1.97, 28.4], [10.6, 11.4, 26.49], [11.78, 1.97, 24.54], [10.69, 11.35, 22.58], [0.0, 1.97, 20.74], [11.78, 7.86, 34.27], [1.17, 10.22, 32.27], [11.78, 7.86, 30.32], [1.17, 10.22, 28.4], [11.78, 7.86, 26.49], [1.18, 10.18, 24.55], [0.0, 7.85, 22.49], [1.31, 10.18, 20.54], [1.18, 4.33, 34.27], [2.35, 6.68, 32.27], [1.18, 4.33, 30.32], [2.35, 6.68, 28.4], [1.17, 4.33, 26.49], [2.31, 6.67, 24.56], [1.08, 4.38, 22.58], [2.32, 6.54, 20.53], [7.07, 10.22, 34.27], [8.24, 0.79, 32.27], [7.07, 10.22, 30.32], [8.24, 0.79, 28.4], [7.07, 10.22, 26.49], [8.28, 0.81, 24.54], [7.17, 10.21, 22.63], [8.32, 0.89, 20.82], [8.25, 6.68, 34.27], [9.42, 9.04, 32.27], [8.25, 6.68, 30.32], [9.42, 9.04, 28.4], [8.24, 6.68, 26.49], [9.46, 9.05, 24.55], [8.31, 6.78, 22.58], [9.46, 9.18, 20.54], [9.42, 3.15, 34.27], [10.6, 5.5, 32.27], [9.43, 3.15, 30.32], [10.6, 5.51, 28.4], [9.42, 3.15, 26.49], [10.59, 5.54, 24.56], [9.45, 3.25, 22.63], [10.46, 5.54, 20.53], [5.89, 1.97, 34.27], [7.07, 4.33, 32.27], [5.89, 1.97, 30.32], [7.07, 4.33, 28.4], [5.89, 1.97, 26.49], [7.05, 4.37, 24.54], [5.89, 1.96, 22.7], [6.97, 4.4, 20.82]], "relaxed_positions_A": [[11.78, 11.78, 6.69], [1.96, 1.96, 9.38], [0.0, 0.0, 12.14], [1.92, 2.18, 14.81], [10.97, 11.68, 17.94], [11.78, 3.92, 6.69], [1.96, 5.89, 9.38], [0.0, 3.93, 12.14], [2.21, 6.14, 15.04], [0.81, 4.04, 17.94], [11.78, 7.85, 6.69], [1.96, 9.82, 9.38], [0.0, 7.86, 12.14], [1.71, 10.07, 15.04], [-0.0, 7.86, 17.89], [3.93, 11.78, 6.69], [5.89, 1.96, 9.38], [3.93, 0.0, 12.14], [5.89, 1.96, 15.18], [3.06, 0.72, 17.99], [3.93, 3.92, 6.69], [5.89, 5.89, 9.38], [3.93, 3.93, 12.14], [6.11, 5.93, 14.81], [4.64, 4.79, 17.98], [3.93, 7.85, 6.69], [5.89, 9.82, 9.38], [3.93, 7.86, 12.14], [5.67, 9.78, 14.81], [3.81, 8.67, 17.94], [7.85, 11.78, 6.69], [9.82, 1.96, 9.38], [7.86, 0.0, 12.14], [9.86, 1.75, 14.81], [7.14, 10.93, 17.99], [7.85, 3.92, 6.69], [9.82, 5.89, 9.38], [7.86, 3.93, 12.14], [10.07, 5.65, 15.04], [8.71, 3.22, 17.98], [7.85, 7.85, 6.69], [9.82, 9.82, 9.38], [7.86, 7.86, 12.14], [9.57, 9.57, 15.04], [7.96, 7.05, 17.94], [2.35, 0.79, 34.11], [3.53, 3.14, 32.11], [2.35, 0.79, 30.16], [3.53, 3.15, 28.24], [2.35, 0.79, 26.34], [3.49, 3.14, 24.44], [2.33, 0.7, 22.62], [3.44, 3.08, 20.84], [3.53, 9.04, 34.11], [4.71, 11.39, 32.11], [3.53, 9.04, 30.16], [4.71, 11.4, 28.24], [3.53, 9.04, 26.34], [4.72, 11.35, 24.44], [3.48, 8.94, 22.58], [4.78, 11.31, 20.84], [4.71, 5.5, 34.11], [5.89, 7.86, 32.11], [4.71, 5.5, 30.16], [5.89, 7.86, 28.24], [4.71, 5.5, 26.34], [5.89, 7.86, 24.45], [4.62, 5.53, 22.62], [5.89, 7.86, 20.75], [10.6, 11.39, 34.11], [11.78, 1.97, 32.11], [10.6, 11.39, 30.16], [11.78, 1.97, 28.24], [10.6, 11.4, 26.34], [11.78, 1.97, 24.45], [10.69, 11.35, 22.58], [-0.0, 1.97, 20.75], [11.78, 7.86, 34.11], [1.17, 10.21, 32.11], [11.78, 7.86, 30.16], [1.17, 10.22, 28.24], [11.78, 7.86, 26.34], [1.18, 10.18, 24.48], [-0.0, 7.86, 22.49], [1.31, 10.19, 20.58], [1.17, 4.32, 34.11], [2.35, 6.68, 32.11], [1.18, 4.32, 30.16], [2.35, 6.68, 28.24], [1.17, 4.32, 26.34], [2.31, 6.67, 24.48], [1.08, 4.37, 22.58], [2.32, 6.55, 20.57], [7.07, 10.22, 34.11], [8.24, 0.79, 32.11], [7.07, 10.22, 30.16], [8.24, 0.79, 28.24], [7.07, 10.22, 26.34], [8.29, 0.8, 24.44], [7.15, 10.2, 22.62], [8.33, 0.86, 20.84], [8.24, 6.68, 34.11], [9.42, 9.04, 32.11], [8.25, 6.68, 30.16], [9.42, 9.04, 28.24], [8.24, 6.68, 26.34], [9.46, 9.05, 24.48], [8.29, 6.77, 22.58], [9.45, 9.17, 20.58], [9.42, 3.14, 34.11], [10.6, 5.5, 32.11], [9.42, 3.15, 30.16], [10.6, 5.5, 28.24], [9.42, 3.15, 26.34], [10.59, 5.54, 24.48], [9.44, 3.23, 22.62], [10.47, 5.53, 20.57], [5.89, 1.97, 34.11], [7.06, 4.32, 32.11], [5.89, 1.97, 30.16], [7.07, 4.32, 28.24], [5.89, 1.97, 26.34], [7.06, 4.37, 24.44], [5.89, 1.97, 22.67], [6.99, 4.41, 20.84]], "largest_force_eV_per_A": 0.022}, "run_times": ["structure search with the learned potential PET-MAD and D3 (125 atoms): 102 s on 16 vCPUs (Intel Xeon).", "r²SCAN+rVV10 relaxation of a slab in our DFT code, 3 runs (80 to 125 atoms): 65 to 396 s each on 16 vCPUs (AMD EPYC).", "r²SCAN+rVV10 single point of a slab in our DFT code (125 atoms): 335 s on 60 vCPUs (AMD EPYC).", "r²SCAN+rVV10 relaxation of a slab in our DFT code, 2 runs (45 to 125 atoms): 61 to 2,174 s each on 16 vCPUs (AMD EPYC).", "r²SCAN+rVV10 single point of a slab in our DFT code (45 atoms): 235 s on 16 vCPUs (Intel Xeon).", "r²SCAN+rVV10 single point of a slab in our DFT code, 2 runs (80 atoms): 58 to 248 s each on 16 vCPUs (AMD EPYC).", "r²SCAN+rVV10 single point of a slab in our DFT code (125 atoms): 1,286 s on 60 vCPUs (Intel Xeon).", "a step, with no result as it stopped with an error, 4 runs: 523 to 1,852 s each on 16 vCPUs (AMD EPYC, Intel Xeon)."]}